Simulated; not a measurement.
{"formula": "Sr10MgRu4O20", "space_group": "I4/m", "property": "lattice thermal conductivity", "of": {"temperature_K": 600}, "method": {"name": "the phonons' Boltzmann equation with three-phonon, four-phonon and isotope scattering but none by spins, and wave-like tunnelling between branches, on forces from r²SCAN", "program": "The DFT code, phono3py 4.13 and FourPhonon 1.3, with our own scripts for the force constants", "known_error": "In our test of r²SCAN near 300 K on 7 crystals with such strongly damped phonons, it was typically a factor of 1.4 from the measured value, and mostly too low. None of those was a metal or a magnet, or held hydrogen."}, "notes": ["The crystal is taken as perfectly ordered, and any mixing of its elements on one kind of site, as in a solid solution, would usually lower the conductivity, and greatly if their masses differ widely.", "The conductivity is a mean over directions, for the perfect lattice as it is at 0 K, whether or not that survives to this temperature.", "The force constants were fitted to the forces in 42 randomly displaced supercells, with Born charges found by perturbation theory with PBEsol+U, on the crystal as relaxed in that, with a U of 3.5 eV on Ru.", "The forces are those of the antiferromagnetic state that was calculated, at 0 K. Heat that the spins carry is left out, and so is their scattering of phonons. That scattering would lower the lattice's part, above all where the spins are disordered. In our test at 300 K, MnF₂, MnO and MnTe, and NiO and Fe₂O₃ with a U, came out at 0.7 to 1.4 times their measured conductivities, but Cr₂O₃ at 3.4 times.", "The strongest bonds set the cubic forces' share, which says little of a loosely held atom.", "The carriers' medians are weighted by the heat that each mode carries, and that of the free path needn't be the product of the other two. These medians follow whichever modes still carry the heat, so more scattering can raise them.", "Branches are counted from the lowest at each wavevector.", "The phonons' mesh has 150 wavevectors, and a listed mode's share of the heat is that of all its equivalent wavevectors together. The modes nearest Γ also stand for the longer waves that the mesh misses, so their shares, and those of the lowest frequencies, depend on the mesh.", "Tunnelling between branches is in the conductivity, and is left out of the shares of the heat and of the medians.", "This cell is nearly made up of copies of a smaller one, whose branches it folds together, so tunnelling's share isn't settled. In our test, on structures that a learned potential relaxed and with its forces, practically pure MgO, Si and AlN in cells of 16 to 64 atoms got 11 to 25% less conductivity than in their own cells, and up to 22% of it counted as tunnelling, against under 1%.", "An element's sites are numbered in the order in which the structure lists them.", "The heat capacity and the diffusivity too are the vibrations' alone.", "Wavevectors q are in the reciprocal axes of the conventional cell.", "The remaining notes are on the crystal's structure and ground state.", "r²SCAN can choose the wrong magnetic order, or give one to a crystal that really has none."], "caution": "Some of these results are doubtful; see the notes after them.", "values": {"conductivity_W_per_m_K": 2.2, "conductivity_by_axis_W_per_m_K": {"a": 2.4, "b": 2.4, "c": 1.9}, "isotopically_pure_conductivity_W_per_m_K": 2.2, "conductivity_in_100_nm_grains_W_per_m_K": 1.9, "conductivity_by_axis_within_one_100_nm_grain_W_per_m_K": {"a": 2.1, "b": 2.1, "c": 1.6}, "frequency_below_which_heat_is_carried_in_100_nm_grains_cm-1": {"50%": 67, "90%": 374}, "percent_of_heat_by_the_lowest_three_branches_in_100_nm_grains": 68, "lattice_thermal_diffusivity_mm2_per_s": 0.78, "isochoric_heat_capacity_MJ_per_m3_K": 2.86, "heat_carriers": {"median_free_path_nm": 15, "median_speed_km_per_s": 3.4, "median_lifetime_ps": 4.4, "percent_of_heat_capacity_that_carries_half_the_heat": 0.36}, "frequency_below_which_heat_is_carried_cm-1": {"50%": 61, "90%": 313}, "percent_of_heat_by_frequency_cm-1": {"0 to 100": 77, "100 to 200": 10, "200 to 300": 2, "300 to 400": 3, "400 to 500": 1, "500 to 600": 3, "over 600": 4}, "percent_of_heat_by_branch": {"1": 26, "2": 20, "3": 27, "4": 2, "5": 0, "6": 1, "7 to 105": 23}, "modes_that_carry_the_most_heat": [{"branch": 3, "at": "q = (1/5, 0, 1/3)", "equivalent_wavevectors": 8, "frequency_cm-1": 74, "speed_km_per_s": 5.8, "lifetime_ps": 4.6, "percent_of_heat": 7.9}, {"branch": 3, "at": "q = (1/5, 0, 0)", "equivalent_wavevectors": 4, "frequency_cm-1": 49, "speed_km_per_s": 6.0, "lifetime_ps": 7.3, "percent_of_heat": 7.4}, {"branch": 1, "at": "q = (1/5, 0, 0)", "equivalent_wavevectors": 4, "frequency_cm-1": 26, "speed_km_per_s": 3.4, "lifetime_ps": 22, "percent_of_heat": 7.3}, {"branch": 3, "at": "q = (0, 0, 1/3)", "equivalent_wavevectors": 2, "frequency_cm-1": 60, "speed_km_per_s": 6.5, "lifetime_ps": 6.6, "percent_of_heat": 4.5}, {"branch": 2, "at": "q = (1/5, 0, 0)", "equivalent_wavevectors": 4, "frequency_cm-1": 26, "speed_km_per_s": 3.6, "lifetime_ps": 11, "percent_of_heat": 4.0}, {"branch": 1, "at": "q = (1/5, 0, 1/3)", "equivalent_wavevectors": 8, "frequency_cm-1": 39, "speed_km_per_s": 3.4, "lifetime_ps": 6.5, "percent_of_heat": 3.9}, {"branch": 3, "at": "q = (1/5, 1/5, 0)", "equivalent_wavevectors": 4, "frequency_cm-1": 67, "speed_km_per_s": 5.6, "lifetime_ps": 4.4, "percent_of_heat": 3.4}, {"branch": 3, "at": "q = (1/5, 1/5, 1/3)", "equivalent_wavevectors": 8, "frequency_cm-1": 85, "speed_km_per_s": 5.1, "lifetime_ps": 2.8, "percent_of_heat": 3.2}], "heat_capacity_weighted_anharmonic_linewidth_percent_of_frequency": 5.8, "cubic_forces_at_classical_thermal_displacements_percent_of_harmonic": 22, "four_phonon_percent_of_heat_carrying_phonons_scattering": 11, "tunnelling_percent_of_conductivity": null}, "structure": {"cell": {"a": 8.677, "c": 12.734}, "sites": [["Sr", "4e", 0, 0, 0.3535], ["Sr", "16i", 0.0971, 0.2926, 0.1468], ["Mg", "2a", 0, 0, 0], ["Ru", "8h", 0.199, 0.6006, 0], ["O", "4c", 0, 0.5, 0], ["O", "4e", 0, 0, 0.1662], ["O", "8h", 0.1009, 0.7923, 0], ["O", "8h", 0.2988, 0.3991, 0], ["O", "16i", 0.1016, 0.2988, 0.3399]], "relaxed_in": "r²SCAN", "starting_structure": "a guess, made by putting other elements into another crystal's structure, and relaxing or resizing it with learned potentials"}, "ground_state": {"method": "r²SCAN", "program": "dft", "energy_above_hull_meV_per_atom": 0, "magnetic_order": "antiferromagnetic"}, "notes_on_the_results": {"notes": ["The conductivity would be 9% higher without four-phonon scattering, and unchanged in the relaxation-time approximation.", "Our own correction for the longest sound waves, which phono3py's mesh samples poorly, gives 13% of the conductivity.", "The grains' walls are taken to scatter every phonon. The conductivity in grains includes 0.80 W/(m K) of tunnelling, which was calculated again with the walls' scattering added to the modes' widths. The values by axis within one grain include tunnelling.", "Tunnelling isn't calculated again for the mean values without four-phonon scattering and with one isotope of each element, but is held at 0.80 W/(m K).", "By the fitted force constants, the lowest optical mode at Γ is 84 cm⁻¹, with 64% of its kinetic energy on Sr (64% on Sr2) and 28% on O (16% on O5); and the lowest mode of the waves that double the cell, at q = (1/2, 1/2, 0), is 67 cm⁻¹, moving the atoms mostly perpendicular to c, with 93% of its kinetic energy on O (33% on O4 and 31% on O3). A mode can be low because its atoms are heavy, so these shares needn't show which atom is held most loosely.", "At 600 K its phonons are strongly damped. Heat then also shifts their frequencies, which is left out, and can change the value by a third or more.", "A separate calculation of its harmonic spectrum, by frozen waves, found no imaginary mode at its own wavevectors.", "The remaining notes are on the crystal's structure and ground state.", "Against the structure on which the magnetic orders were first compared, the lowest one's relaxation strains the crystal by up to 1.1%.", "Without a U, the gap in r²SCAN of a compound with moments on an open d shell can be several times too narrow.", "The ground state leaves out spin–orbit coupling, which is strong on Ru, and can change or remove the moments, and with them the order and any gap."]}, "run_times": {"this_property": ["Drawing of randomly displaced supercells: 3 s on 4 vCPUs (AMD EPYC).", "r²SCAN single point, 46 runs (spin-polarised): from 78 s (105 atoms, 12 k-points) to 21 min (175 atoms, 24 k-points) on 16 vCPUs, summing to 4.6 h.", "PBEsol+U single point, 8 runs (35 atoms, spin-polarised): from 7 s (3×3×3 k-mesh) to 97 s (128 k-points) on 16 vCPUs, summing to 4.4 min.", "PBEsol+U search for the lowest filling of the orbitals (35 atoms, 2×2×2 k-mesh, spin-polarised, light settings): 4.1 min on 4 vCPUs (Intel Xeon).", "PBEsol+U relaxation (35 atoms, 4×4×4 k-mesh, spin-polarised, 6 steps): 30 s on 16 vCPUs (AMD EPYC).", "PBEsol+U single point with band energies, 2 runs (35 atoms, 72 k-points, spin-polarised): 47 s (bands at 46 k-points) and 2.1 min (bands at 111 k-points) on 16 vCPUs (Intel Xeon).", "PBEsol+U DFPT permittivity and Born charges with their ground state (35 atoms, 72 k-points, further k-points of its own for the field's response, spin-polarised): 12 min on 16 vCPUs (Intel Xeon).", "phono3py and FourPhonon, phonon Boltzmann transport with three-phonon scattering and randomly sampled four-phonon processes, after a fit of force constants to given forces (35 atoms, 150 three-phonon q-points): 7.6 min on 16 vCPUs (AMD EPYC).", "Together these used 81 vCPU-hours."]}}